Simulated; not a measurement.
{"formula": "Ba2InNbO6", "space_group": "Fm-3m", "property": "point defect", "of": {"defect": "Nb vacancy"}, "method": {"name": "r²SCAN supercell at one k-point, searched from several starting structures in PBEsol, relaxed in VASP, given its energies by single points in our DFT code, corrected for its size, and set against HSE06's band edges", "program": "VASP 6.6.1 for the supercells' structures, with our DFT code for their energies, our DFT code for the band edges and the permittivity, and pydefect 0.10.1 for the correction", "known_error": "This sort of defect wasn't checked systematically, but donors' levels deeper than 0.1 eV were 0.4 eV from measured ones on average, and anion vacancies' 0.6 eV; formation energies were 0.5 eV off for Schottky and Frenkel pairs, nearly all in halides, and a like calculation of neutral oxygen vacancies was 0.8 eV off. All those tests but the oxygen vacancies' had VASP's energies for the supercells, and not our DFT code's. The cells weren't relaxed again in our DFT code, which would usually change the energies only slightly. A capture's relaxation and emission peak are more sensitive to that."}, "notes": ["The remaining notes are on the crystal's structure and ground state.", "In a wide-gap oxide of Ti, V, Nb, Ta, Mo or W, the gap in r²SCAN is typically 0 to 15% below the measured edge of absorption, by our tests."], "caution": "Some of these results are doubtful; see the notes after them.", "values": {"host_band_gap_eV": 5.12, "stable_charges": [3, 2, 0, -1, -5], "further_charges_may_be_stable": true, "transition_levels": [{"charges": "+3/+2", "above_valence_band_eV": 1.41, "below_conduction_band_eV": 3.71}, {"charges": "+2/0", "above_valence_band_eV": 1.55, "below_conduction_band_eV": 3.57}, {"charges": "0/-1", "above_valence_band_eV": 1.78, "below_conduction_band_eV": 3.34}, {"charges": "-1/-5", "above_valence_band_eV": null, "below_conduction_band_eV": null}], "formation_energy_with_fermi_level_at_valence_band_top_eV": {"+3": 1.89, "+2": 3.29, "+1": 5.11, "0": 6.4, "-1": 8.18, "-2": null, "-3": null, "-4": null, "-5": null}, "formation_energy_with_fermi_level_in_mid_gap_eV": null, "growth_for_these_energies": {"favours_the_defect": "most", "chemical_potentials_from_elements_at_0_K_eV": {"Nb": -10.07}, "in_equilibrium_with": ["O₂ gas at 1000 K and 1 bar", "solid Ba₄InNbO₈ (structure by analogy)", "solid BaIn₂O₄ from OQMD"]}, "opposite_growth": {"chemical_potentials_from_elements_at_0_K_eV": {"Nb": -2.95}, "in_equilibrium_with": ["elemental In", "solid Ba₅Nb₄O₁₅ from the Materials Project"], "adds_to_formation_energy_eV": 7.12}, "unpaired_electrons": {"+3": 2, "+2": 1, "0": 1, "-1": 0, "-5": null}}, "structure": {"cell": {"a": 8.307}, "sites": [["Ba", "8c", 0.25, 0.25, 0.25], ["In", "4a", 0, 0, 0], ["Nb", "4b", 0.5, 0.5, 0.5], ["O", "24e", 0.2603, 0, 0]], "relaxed_in": "r²SCAN", "starting_structure": "a calculated one from the Materials Project"}, "ground_state": {"method": "r²SCAN", "program": "our DFT code", "energy_above_hull_meV_per_atom": 0, "magnetic_order": "none"}, "notes_on_the_results": {"notes": ["Charges from +3 to −5 were calculated, in a supercell of 60 atoms whose images lie 10.2 Å apart. There, at one mean-value k-point, away from Γ, VASP relaxed 62 defect structures with PBEsol, and then, with r²SCAN, the best at each charge that the defect held. A relaxation stops, often at its first step in the second functional, once it is predicted to gain under 4 meV more in the first or 8 meV in the second, and that gain is counted. One that runs out of steps may have up to 50 meV left. The size correction (after Kumagai and Oba) uses a static permittivity of 29.", "Aligned by the mean electrostatic potential, HSE06's valence-band top lies 0.76 eV below r²SCAN's, and its conduction-band bottom 0.37 eV above r²SCAN's, whose gap is 4.00 eV with the supercell's settings. Unless it is said below, a deep level stays put while those edges move, so its depth changes by that edge's shift.", "The formation energies and levels are from single points in our DFT code with r²SCAN, at the same k-point, on the structures that VASP relaxed: the perfect cell's and the defect's at charges of +3, +2, +1, 0, −1, −2, −3, −4 and −5. The elements' energies are our DFT code's too, as the chemical potentials are. The structures, the spins, the orbitals that decide which states count and the relaxation that follows a capture are VASP's. So are r²SCAN's own gap and band edges above, and the energy by which the perfect crystal traps a carrier, which therefore compares only roughly with the energies here.", "The level (+2/0) takes more than one electron at once (negative U), and there the charge +1 lies 0.27 eV higher.", "At a charge of −5, its 6 nearest O (at first 1.99 Å away) move about 0.2 Å outwards. At a charge of −1, one O atom nearby moves 1.6 Å towards the site, and then has 2 O at 1.48 Å. At a charge of 0, with one unpaired electron and 83% of the atoms' spin on four O, one O atom nearby moves 1.6 Å towards the site, and then has 2 O at 1.38 Å. At a charge of +2, with one unpaired electron and 76% of the atoms' spin on two O, one O atom nearby moves 1.6 Å, and then has 2 O at 1.46 Å, while one other O atom moves 1.4 Å, and 5 atoms have between them formed 3 O–O bonds of 1.37 to 1.46 Å. At a charge of +3, with two unpaired electrons and 68% of the atoms' spin on three O, one O atom nearby moves 1.6 Å, and then has 2 O at 1.41 Å, while one other O atom moves 1.6 Å, and 5 atoms have between them formed 3 O–O bonds of 1.35 to 1.42 Å.", "At a charge of −3 or above, the vacancy's holes can bond the anions around it in many ways. So further starting structures brought those anions together, or moved one towards the empty site. The most promising new structures, if any, were also relaxed in r²SCAN, and count where it finds them clearly lower. A still lower one isn't ruled out. At a charge of −5 the correction for the cell's size is 3.2 eV. It takes the charge as a point, and hasn't been tested here at so high a charge, so what rests on that state is less sure than usual. Not every starting structure settled in the search for a distortion that traps a hole at a charge of −5, so a lower state at a charge of −4 may have been missed.", "These further numbers aren't settled. At a charge of −4 the search for a trapped hole found one that is bound, but without the hole that structure relaxes in PBEsol to 0.35 eV below the counted one at −5.", "With the Fermi level at the conduction-band bottom, In on Nb's site and a distant vacancy of In together may cost less, so there this vacancy may turn into such a pair.", "O₂ is taken as no richer than at 1000 K and 1 bar, and all else is at 0 K. With the Fermi level near enough to the conduction-band bottom its energy is below zero, so it would form until it had pushed the Fermi level back.", "The size correction reaches 3.2 eV, so the energy at a charge of −3, −4 and −5 is less sure. Each charge's spin was chosen at a k-point that splits degenerate levels, and in PBEsol unless another came close there, so a higher one may be the true one. Only the nearest neighbours are listed, so longer bonds may be left out. In such a compound of Nb, HSE06's gap may be too wide as well as too narrow, and the levels' depths err with it. The edges' error also passes into the formation energies of charged states, and of those with a shallow or localised carrier.", "Separate calculations, on this crystal or similar ones, suggest that, at a charge of −2, −3, −4 or −5, the vacancy may have a lower structure than this search found, in which an atom of another element has left its own site for the empty one. So the values that this is estimated to change most aren't given, and others may be off by some tenths of an eV. The other values and notes are for the structures that were found, which may persist behind a barrier that wasn't calculated."]}, "run_times": {"this_property": ["Our DFT code, r²SCAN single point, 11 runs: from 7 s (10 atoms, 4×4×4 k-mesh) to 45 s (60 atoms, 1 k-point) on 4 vCPUs, summing to 5.0 min.", "Our DFT code, HSE06 single point (10 atoms, 4×4×4 k-mesh): 28 s on 16 vCPUs (AMD EPYC).", "Our DFT code, r²SCAN single point with band energies (10 atoms, 5×5×5 k-mesh, bands at 4 k-points): 13 s on 4 vCPUs (AMD EPYC).", "Our DFT code, r²SCAN DFPT Γ-point phonons, permittivity and Born charges with their ground state (10 atoms, 4×4×4 k-mesh, further k-points of its own for the field's response): 39 s on 4 vCPUs (AMD EPYC).", "pydefect, finite-size charge corrections, 79 runs: 1 to 4 s each on 4 vCPUs, summing to 2.9 min.", "Its runs, timed or not, include those on the perfect crystal, and any on an element, but not those behind its hull of competing phases."]}}